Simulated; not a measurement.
{"formula": "Gd3CdAlS7", "space_group": "P6_3", "property": "surface energy and band edges", "of": {"face": "(1 0 -1 0)", "termination": "half a plane of Cd, with S at 0.81 Å beneath it as cut"}, "method": {"name": "r²SCAN on a slab, with HSE06 for the band edges that are marked so", "program": "dft", "known_error": "Magnets with a gap are untested, and on ten faces of other crystals ionisation energies were on average 0.8 eV too low in r²SCAN and 0.4 eV off in HSE06, and up to 1.7 and 1.1 too low."}, "notes": ["The slab was started in the crystal's magnetic order, and no other was tried at the face.", "The band edges are the crystal's own, and leave out the face's states in the gap.", "The moments are sizes, for each element's outermost atoms, however deep those lie. Each is within a sphere whose radius is about 0.4 of its atom's shortest bond, so a change in that bond at the face changes the value by that alone.", "The cut leaves half of one plane on each side, and a face that ends in a whole plane can have very different values.", "The cut breaks 9.8 Cd–S (2.62 to 2.75 Å) and 9.8 Gd–S (2.85 to 3.05 Å) bonds per nm², besides 3.3 Cd–Cd (3.13 Å) and 3.3 Gd–Cd (3.46 Å) contacts, for the two new faces together.", "The slab's atoms weren't shaken in DFT, so any distortion that orders the orbitals at the face may have been missed. In our tests with a U on six faces whose ions have a choice of orbitals, shaking lowered two surface energies, by 12 and 23%.", "The slab is bare and stoichiometric. A learned potential (PET-OMat, with Tb for Gd) chose its cut and starting positions, from which r²SCAN relaxed it, with its middle held. A reconstruction may have been missed.", "The remaining notes are on the crystal's structure and ground state.", "The gap in r²SCAN is typically 20 to 30% too narrow, by our tests.", "r²SCAN can choose the wrong magnetic order, or give one to a crystal that really has none."], "caution": "Some of these results are doubtful; see the notes after them.", "structure": {"cell": {"a": 9.806, "c": 6.263}, "sites": [["Gd", "6c", 0.1525, 0.3818, 0], ["Cd", "2a", 0, 0, 0.316], ["Al", "2b", "1/3", "2/3", 0.4234], ["S", "2b", "1/3", "2/3", 0.7835], ["S", "6c", 0.0957, 0.5734, 0.2683], ["S", "6c", 0.1104, 0.2556, 0.5837]], "relaxed_in": "r²SCAN", "starting_structure": "a calculated one from the Materials Project", "slab": {"atoms": 72, "thickness_A": 25.5, "surface_cell": {"a": 6.26, "b": 9.81, "gamma": 90.0}}}, "values": {"surface_energy_J_per_m2": 0.61, "ionisation_energy_eV": 5.55, "electron_affinity_eV": 3.02, "ionisation_energy_hse06_eV": 5.84, "electron_affinity_hse06_eV": 2.53, "gap_at_face_eV": 2.41, "empty_surface_states_below_conduction_bottom_eV": 0.13, "tensile_surface_stress_averaged_over_directions_N_per_m": 0.1, "outer_atoms_move_out_from_slab_middle_A": {"Cd": -0.25}, "moment_within_spheres_of_topmost_atoms_μB": {"Gd": 6.96}, "their_moment_within_spheres_in_the_crystal_μB": {"Gd": 6.98}}, "ground_state": {"method": "r²SCAN", "program": "dft", "energy_above_hull_meV_per_atom": 46, "magnetic_order": "antiferromagnetic", "kind_of_order_is_decided_in_this_method": false}, "notes_on_the_results": {"notes": ["The surface stress isn't converged with thickness: a thinner slab gives 0.4 N/m.", "The remaining notes are on the crystal's structure and ground state.", "The magnetic order is undecided, since the lowest states are too close to rank with confidence."]}, "run_times": {"this_property": ["The learned potential PET-OMat, first guess at the structure, which DFT may not use (24 atoms): 8 s on 4 vCPUs (AMD EPYC).", "The learned potential PET-OMat, screening and relaxations of candidate slabs, 6 runs: from 58 s (at most 96 atoms, 1 face) to 4.9 min (at most 96 atoms, 13 faces) on 16 vCPUs, summing to 18 min.", "r²SCAN single point, 19 runs (spin-polarised): from 15 s (24 atoms, 30 k-points) to 6.7 min (120 atoms, 8 k-points, cell with vacuum) on 16 vCPUs, summing to 59 min.", "r²SCAN single point, 2 runs (24 atoms, spin-polarised): 60 s (42 k-points) and 63 s (36 k-points) on 4 vCPUs.", "r²SCAN single point, 3 runs (spin-polarised, cell with vacuum): from 12 min to 18 min (both of those: 96 atoms, 30 k-points) on 32 vCPUs (Intel Xeon), summing to 48 min.", "r²SCAN single point (48 atoms, 12 k-points, spin-polarised, cell with vacuum): 5 s on one H100 GPU.", "r²SCAN relaxation in a fixed cell (48 atoms, 6 k-points, spin-polarised, cell with vacuum, 5 steps): 6 s on one H100 GPU.", "r²SCAN relaxation in a fixed cell, 7 runs (spin-polarised, cell with vacuum): from 68 s (72 atoms, 3 k-points, 5 steps) to 11 min (96 atoms, 4 k-points, 7 steps) on 16 vCPUs, summing to 37 min.", "r²SCAN single point with band energies, 5 runs (spin-polarised): from 48 s (24 atoms, 36 k-points, bands at 1 k-point) to 26 min (120 atoms, 8 k-points, bands at 17 k-points, cell with vacuum) on 16 vCPUs (Intel Xeon), summing to 65 min.", "HSE06 single point with band energies (24 atoms, 16 k-points, bands at 4 k-points, spin-polarised): 1.8 min on 32 vCPUs (AMD EPYC).", "HSE06 single point, 2 runs (spin-polarised, cell with vacuum): 4.9 min (48 atoms, 4 k-points) and 6.4 min (72 atoms, 2 k-points) on 16 vCPUs (Intel Xeon).", "Together these used 77 vCPU-hours and 11 s of an H100.", "These runs were for 7 cuts of its faces together."]}}